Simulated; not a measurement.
{"formula": "KIO2F2", "space_group": "Pca2_1", "property": "elastic stiffness", "method": {"name": "r²SCAN, from the stresses under strains of about 1% with the atoms relaxed, at 0 K", "program": "dft", "known_error": "In our tests of r²SCAN on semiconductors and insulators without moments, the bulk modulus was typically 6% from the measured one (167 crystals), and the shear modulus 4%, mostly too high (57)."}, "notes": ["The constants are the independent ones, in Voigt's notation, with x along a and y in the plane of a and b.", "The first three moduli are a polycrystal's, as Hill's means of Reuss's and Voigt's bounds, and they give the sound speeds and the Debye temperature. The hydrostatic bulk modulus is a single crystal's, in the limit of zero pressure. The minimum conductivity is Cahill's estimate of what vibrations alone would carry in the same solid fully disordered, at high temperature, and isn't the crystal's.", "An elastically stable crystal can still have unstable vibrations.", "The values leave out spin–orbit coupling.", "The remaining notes are on the crystal's structure and ground state.", "The gap of a halide in r²SCAN is typically 25 to 35% too narrow, by our tests.", "With spin–orbit coupling a gap in r²SCAN is usually too narrow, so it needn't be nearer the real one than the gap without."], "values": {"bulk_modulus_GPa": 23.2, "shear_modulus_GPa": 8.3, "young_modulus_GPa": 22.4, "poisson_ratio": 0.34, "elastically_stable": true, "elastic_constants_GPa": {"C11": 39.2, "C12": 18.9, "C13": 7.3, "C22": 34.5, "C23": 25.2, "C33": 36.9, "C44": 13.2, "C55": 6.2, "C66": 8.1}, "density_g_per_cm3": 3.74, "hydrostatic_bulk_modulus_GPa": 22.6, "bulk_modulus_bounds_GPa": [22.6, 23.7], "shear_modulus_bounds_GPa": [7.2, 9.4], "universal_anisotropy_index": 1.6, "bulk_over_shear_modulus": 2.78, "young_moduli_along_x_y_z_GPa": [26.6, 12.2, 17.0], "linear_compressibilities_along_x_y_z_per_TPa": [20.6, 1.76, 21.8], "longitudinal_sound_speed_km_per_s": 3.03, "transverse_sound_speed_km_per_s": 1.49, "mean_sound_speed_km_per_s": 1.68, "debye_temperature_K": 192, "minimum_lattice_thermal_conductivity_W_per_m_K": 0.5}, "structure": {"cell": {"a": 8.296, "b": 6.076, "c": 8.319}, "sites": [["K", "4a", 0.2108, 0.0374, 0], ["I", "4a", -0.003, 0.4319, 0.2838], ["O", "4a", 0.0433, 0.6527, 0.9853], ["O", "4a", 0.2002, 0.3386, 0.2606], ["F", "4a", 0.0692, 0.7278, 0.3635], ["F", "4a", 0.0794, 0.8706, 0.7069]], "relaxed_in": "r²SCAN", "starting_structure": "a calculated one from the Materials Project"}, "ground_state": {"method": "r²SCAN", "program": "dft", "energy_above_hull_meV_per_atom": 0, "magnetic_order": "none"}, "run_times": {"this_property": ["r²SCAN relaxation in a fixed cell for the elastic constants, 3 runs (24 atoms, 54 k-points): from 77 s (3 steps) to 3.2 min (6 steps) on 4 vCPUs, summing to 6.1 min.", "r²SCAN relaxation in a fixed cell for the elastic constants, 3 runs (24 atoms, 54 k-points): from 1.7 min (7 steps) to 2.6 min (5 steps) on 4 vCPUs (Intel Xeon 6975P-C), summing to 6.7 min.", "r²SCAN relaxation in a fixed cell for the elastic constants (24 atoms, 54 k-points, 6 steps): 5 s on one H100 GPU.", "Together these used 51 vCPU-minutes and 5 s of an H100."]}}